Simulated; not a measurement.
{"formula": "LaRhIn5", "space_group": "P4/mmm", "property": "orbital make-up of the electronic states", "method": {"name": "r²SCAN, with Löwdin's projections of the states", "program": "our DFT code", "known_error": "In our tests on 61 crystals, our DFT code and VASP agreed within 0.05 eV on a centre and 1 point on a share nine times in ten, but another choice of orbitals often changes a share by 10 to 60% of itself, and typically moves a centre by 0.1 eV, or by 0.3 for an early metal's d and 0.7 for a metal's p."}, "notes": ["Our DFT code projects the states on free atoms' orbitals, made orthogonal by Löwdin's method, and our own script averages over energy, so counts and shares are approximate.", "A shell's centre is the mean energy of the middle 80% of its filled states, over all its element's atoms, and its marks are the means around their 10% and 90% points. Its count includes its share of the bonds, so a formally empty shell has one too.", "Energies are from the Fermi level, and states are counted down to −12 eV, or −17 for La 5d, In 5s and In 5p. A shell may have gaps between its marks, so its centre is a mean and needn't be a level. Weight in a distant band can pull a mark far out, and the centre too.", "Densities of states are of both spins, and are converged to about 5%, except beside narrow peaks and in dips. Those at the Fermi level are averaged over about 0.1 eV, so beside a steep edge they take in its tail.", "The rest of the states lies in shells that aren't named, such as most elements' outer s, or in no orbital, as between the atoms. Most metals' empty p shells aren't projected on, so their neighbours' counts and shares take in part of that weight.", "The d shell of La is wide enough to take in part of the neighbours' states, so its weight in the filled states and at the Fermi level can be too high.", "The f shell of La is empty in the free atom, so its count is mixed in from other states, and its weight in the filled states and at the Fermi level depends much on the projection.", "These states are calculated without spin–orbit coupling, which would split In 5p."], "values": {"filled_shells": {"La 5d": {"electrons_per_atom": 2.5, "centre_eV": -2.37, "lower_mark_eV": -6.0, "upper_mark_eV": -0.6}, "La 4f": {"electrons_per_atom": 0.1, "centre_eV": -1.28, "lower_mark_eV": -4.0, "upper_mark_eV": -0.1}, "Rh 4d": {"electrons_per_atom": 8.4, "centre_eV": -2.42, "lower_mark_eV": -4.0, "upper_mark_eV": -1.2}, "In 5s": {"electrons_per_atom": 1.1, "centre_eV": -5.61, "lower_mark_eV": -8.1, "upper_mark_eV": -2.5}, "In 5p": {"electrons_per_atom": 1.8, "centre_eV": -2.99, "lower_mark_eV": -6.9, "upper_mark_eV": -0.7}}, "states_at_the_fermi_level_per_eV_per_atom": 0.33, "mean_states_per_eV_per_atom_in_ranges_from_the_fermi_level": {"−1.5 to 0 eV": 0.52, "−0.3 to 0 eV": 0.32, "0 to 0.3 eV": 0.35, "0 to 1.5 eV": 0.44}, "shares_at_the_fermi_level_percent": {"In 5p": 48, "La 5d": 17, "Rh 4d": 15, "In 5s": 12, "La 4f": 5, "the rest": 3}, "states_at_the_fermi_level_per_eV_per_atom_of_its_element": {"La 5d": 0.39, "La 4f": 0.12, "Rh 4d": 0.35, "In 5s": 0.054, "In 5p": 0.22}}, "structure": {"cell": {"a": 4.708, "c": 7.628}, "sites": [["La", "1a", 0, 0, 0], ["Rh", "1b", 0, 0, 0.5], ["In", "1c", 0.5, 0.5, 0], ["In", "4i", 0, 0.5, 0.3082]], "relaxed_in": "r²SCAN", "starting_structure": "a calculated one from the Materials Project"}, "ground_state": {"method": "r²SCAN", "program": "our DFT code", "energy_above_hull_meV_per_atom": 0, "magnetic_order": "none"}, "notes_on_the_results": {"notes": ["Within 1.5 eV of the Fermi level the density of states, per eV and atom and averaged over about 0.1 eV, is highest (0.95) at the lower end of that range. Within 1.5 eV of the Fermi level it is lowest (0.30) at +0.05 eV."]}, "run_times": {"this_property": ["Our DFT code, r²SCAN single point with density of states (7 atoms, 320 k-points, 1,764-point k-mesh for the density of states): 46 s on 4 vCPUs (Intel Xeon)."]}}